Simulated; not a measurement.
{"step": "CH3CH* → CH3C* + H*", "face": "CoSi₂(110)", "about": "Part of a network of reactions for the thermal atomic layer deposition of CoSi2 on itself. The slab was cut from the crystal at rev-vdW-DF2's lattice (a = 5.349 Å), and is 7.6 Å thick, with its lowest 60% of atoms held and Co and Si outermost. In rev-vdW-DF2 its surface energy is 16% above that of the lowest face that was tried, (111), at chemical potentials midway between those of the film's equilibria with its two neighbouring solids. In rev-vdW-DF2's tests of this slab with Cl, CO and an adatom, a finer k-mesh than the energies' moved an energy of adsorption by up to 0.03 eV (1.8%), a wider cell (where the site was the same) by 0.02 eV (1.3%), and more held layers by 0.03 eV (1.8%), where the percentages are of those energies' mean size.", "method": "Plane-wave PAW DFT in our DFT code. rev-vdW-DF2 made the structures and vibrations, from starts that learned potentials proposed, and r²SCAN+rVV10, optB88-vdW and RPBE are single points on those structures. optB88-vdW is close kin to rev-vdW-DF2, so their agreement shows little, and RPBE has no dispersion, so it binds large fragments too weakly. A star marks what is adsorbed. Each fragment is alone in its cell on a clean face, where a film that grows is crowded and rough. Energies are electronic, with no zero-point energy unless they say so. The slab is Co30Si60, with its lowest 54 atoms held, in a cell of 1.21 nm² by 25 Å, with a dipole correction. Its k-mesh is 2×2 shifted for structures and 3×3 shifted for energies, which are extrapolated from a Gaussian smearing of 0.2 eV. Each energy had a search for lower electronic states. rev-vdW-DF2's also tested for a magnet, and the other methods have spin only where it found one. Wavenumbers are with the slab held still, so by the reduced mass the stretch of a bond to one of its atoms is too low, by up to about half where that atom is much the lighter. Reactants and products are each at their lowest found, and apart, from runs that aren't among those timed here. Atoms count as bonded within 1.22 times the sum of their covalent radii plus 0.1 Å, and hollows of different stacking aren't told apart.", "search": "The learned potential PET-MAD began 18 scans and 40 guesses with the bonds half made, and refined the lowest, which it also tried at 24 other places. Another learned potential climbed from 32 copies of the lowest tops. DFT tried 4 of the lowest paths, and a lower one may exist. Moves between sites and conformers are taken to be faster than the step. One calculator jumped between all these structures, which is the likely cause of any warning on its trajectory's energy.", "known_errors": ["Against 15 barriers of small molecules on Ru, Rh, Ir and NiAl, derived from measurements (three are those of functionals that match molecular beams, one of them RPBE), the mean absolute error was 0.41 eV (46% of the mean size) in rev-vdW-DF2, 0.50 (55%) in r²SCAN+rVV10, 0.35 (39%) in optB88-vdW and 0.16 (18%) in RPBE. On average rev-vdW-DF2 put the 7 from the gas 0.56 eV (77%) too low, the 5 splittings on the surface 0.29 eV (31%) too low and the 3 recombinations 0.28 eV (22%) too high. In rev-vdW-DF2, 29 differences between them of over 0.2 eV (0.87 on average) were 58% off, and 86% had the right sign. So rev-vdW-DF2 missed our pass mark (0.2 eV and 25%, with differences under 50% off and 85% right in sign). RPBE met it. Trends between faces are barely tested. No measured case had a halogen, a precursor or a large ligand, or was on Mo or a silicide.", "A random 162 steps were searched again on PET-MAD alone, about three times as hard and from another seed. In rev-vdW-DF2 its top was over 0.1 eV lower (about 14% of a typical barrier) in 24, and that much higher in 11. Only 10 of the lower ones were converged saddles that lead to the products, and those were at most 0.5 eV lower.", "As a test of the program alone, VASP made r²SCAN+rVV10 single points on the same structures for 1099 steps of smaller fragments without spin. Its barriers differed from our DFT code's by a mean 0.004 eV (0.6% of their mean size), and by at most 0.03."], "outcome": "The top is a saddle that was converged on DFT's forces, with a negative curvature along its mode. DFT relaxations from its two sides gave the structures before and after it. Those could stop at 0.05 eV/Å, so either may be a shelf and no true minimum.", "top_above_the_reactants_eV": {"rev-vdW-DF2": 1.3, "r²SCAN+rVV10": 1.41, "optB88-vdW": 1.3, "RPBE": 1.27, "range": "0.14 eV, 11% of their mean size (0.11 eV without RPBE)"}, "reaction_energy_eV": {"rev-vdW-DF2": 0.39, "r²SCAN+rVV10": 0.2, "optB88-vdW": 0.47, "RPBE": 0.4, "range": "0.27 eV, 74% of their mean size (0.27 eV without RPBE)", "signs": "agree"}, "rates": {"about": "By transition-state theory, at kT/h over the highest in free energy of the top and the two sides, with no tunnelling, diffusion or count of equivalent paths. Where two fragments meet, a constant is per site, and is to be multiplied by both coverages. The adsorbate's atoms vibrate harmonically on a rigid slab, with imaginary modes and those under 50 cm⁻¹ raised to that, which understates the entropy of what is loosely bound.", "°C": [200, 300, 400], "forward": {"rev-vdW-DF2_zero_point_change_to_the_top_eV": -0.15, "rev-vdW-DF2_prefactor_over_the_top_at_300_°C_per_s": "8.4e+12", "log10_rate_constant_per_s": {"rev-vdW-DF2": [0.6, 2.8, 4.4], "r²SCAN+rVV10": [-0.6, 1.8, 3.5], "optB88-vdW": [0.5, 2.8, 4.4], "RPBE": [0.8, 3.0, 4.6], "range": [1.4, 1.2, 1.1], "range_without_RPBE": [1.2, 1.0, 0.9]}}, "backward": {"rev-vdW-DF2_zero_point_change_to_the_top_eV": -0.03, "rev-vdW-DF2_prefactor_over_the_top_at_300_°C_per_s": "3.5e+12", "log10_rate_constant_per_s": {"rev-vdW-DF2": [3.1, 4.8, 6.0], "r²SCAN+rVV10": [-0.1, 2.2, 3.7], "optB88-vdW": [3.9, 5.4, 6.5], "RPBE": [3.5, 5.1, 6.3], "range": [4.0, 3.2, 2.8], "range_without_RPBE": [4.0, 3.2, 2.8]}}}, "in_rev-vdW-DF2": {"apart": {"CH3CH*": "C to 2 Si", "CH3C*": "C to 2 Co and 2 Si", "H*": "H to 1 Co and 1 Si"}, "along_the_path": {"before": {"eV_against_the_top_on_the_structures_mesh": -0.2, "parting_C1–H2_Å": 1.19, "bonded": "C to 1 Co and 2 Si; H to 1 Co"}, "top": {"eV_against_the_top_on_the_structures_mesh": 0.0, "parting_C1–H2_Å": 1.63, "bonded": "C to 1 Co and 2 Si; H to 1 Co"}, "after": {"eV_against_the_top_on_the_structures_mesh": -0.82, "parting_C1–H2_Å": 2.84, "bonded": "C to 2 Co and 2 Si; H to 1 Co and 1 Si"}}, "at_the_top": {"bonds_to_the_slab_Å": {"C1–Co(s)": [1.91], "C1–Si(s)": [1.96, 1.97], "H2–Co(s)": [1.5]}, "own_bonds_Å": {"C1–C3": 1.53, "C3–H4": 1.1, "C3–H5": 1.1, "C3–H6": 1.1}, "bader_charge_e": -1.26, "bader_charges_e": {"C1": -1.31, "H2": -0.06, "C3": 0.05, "H4": 0.02, "H5": 0.02, "H6": 0.02}, "work_function_eV": {"clean": 5.09, "with_it": 4.74}, "d_band_centre_of_the_bonded_atoms_when_clean_eV": -1.17, "largest_move_of_a_slab_atom_Å": 0.37, "wavenumbers_cm-1": "604i 164 191 212 269 392 456 468 1007 1024 1043 1351 1423 1430 1963 2927 2991 3006", "structure_Å": "C1 0.00 0.00 1.20; H2 -0.49 1.52 1.50; C3 0.10 -0.29 2.69; H4 0.80 0.41 3.17; H5 -0.89 -0.17 3.17; H6 0.45 -1.31 2.88; Co(s) -0.50 1.41 0.00; Si(s) 1.61 -0.30 0.12; Si(s) -1.08 -1.24 0.12"}}, "run_times": ["a search for a fragment's poses with the learned potential PET-MAD (96 atoms): 244 s on 16 vCPUs (AMD EPYC).", "a search for a step's saddles with the learned potential PET-MAD (96 atoms): 2,275 s on 16 vCPUs (Intel Xeon).", "rev-vdW-DF2 search for a saddle and its ends in our DFT code, with the learned potential PET-MAD choosing the steps, 2 runs (96 atoms): 636 to 1,338 s each on 16 vCPUs (Intel Xeon).", "rev-vdW-DF2 relaxation of a slab in our DFT code (90 atoms): 25 s on 16 vCPUs (AMD EPYC).", "rev-vdW-DF2 single point on a slab in our DFT code, with a search for lower electronic states, 3 runs (90 to 96 atoms): 59 to 540 s each on 16 vCPUs (AMD EPYC, Intel Xeon).", "r²SCAN+rVV10 single point on a slab in our DFT code, with a search for lower electronic states, 2 runs (90 to 96 atoms): 132 to 269 s each on 16 vCPUs (AMD EPYC, Intel Xeon).", "optB88-vdW single point on a slab in our DFT code, with a search for lower electronic states, 2 runs (90 to 96 atoms): 98 to 154 s each on 16 vCPUs (Intel Xeon).", "RPBE single point on a slab in our DFT code, with a search for lower electronic states, 2 runs (90 to 96 atoms): 38 to 82 s each on 16 vCPUs (AMD EPYC, Intel Xeon).", "searches for saddles and their ends with a learned potential, and not DFT (96 atoms): 14 s on one shared H100.", "rev-vdW-DF2 force constants of an adsorbate by finite differences in our DFT code (96 atoms): 766 s on 16 vCPUs (Intel Xeon)."]}